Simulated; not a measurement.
{"formula": "V12CoAl3", "space_group": "Pmmm", "property": "a calculation that gave no result", "of": {"calculation": "a slab", "settings": {"faces": 3, "most_electrons": 2100, "hybrid_electrons": 1200, "states": true, "thickness": 12, "hybrid": false}, "face": "(0 1 0)", "cut": "2 of 2"}, "method": {"name": "a slab, for the crystal as relaxed in r²SCAN", "program": "dft"}, "notes": ["The remaining notes are on the crystal's structure and ground state.", "r²SCAN puts the magnetic metals Cr, Fe and Co too low in energy beside many of their compounds, so one that has been made can seem unstable, most of all where that element is among its competing phases."], "caution": "Some of these results are doubtful; see the notes after them.", "structure": {"cell": {"a": 4.72, "b": 4.719, "c": 9.535}, "sites": [["V", "2m", 0, 0.2559, 0], ["V", "2n", 0, 0.2386, 0.5], ["V", "2s", 0.5, 0, 0.1145], ["V", "2s", 0.5, 0, 0.3675], ["V", "4x", 0.257, 0.5, 0.2417], ["Co", "1f", 0.5, 0.5, 0], ["Al", "1h", 0.5, 0.5, 0.5], ["Al", "2q", 0, 0, 0.2489]], "relaxed_in": "r²SCAN", "starting_structure": "a calculated one from the Alexandria database"}, "ground_state": {"method": "r²SCAN", "program": "dft", "energy_above_hull_meV_per_atom": 79, "magnetic_order": "antiferromagnetic", "kind_of_order_is_decided_in_this_method": false}, "notes_on_the_results": {"notes": ["Those differ slightly, which adds to the error of any difference between the runs, and can by itself fail a check.", "The slab of (0 1 0) gave no values. A run needed more time or memory than it was given.", "The remaining notes are on the crystal's structure and ground state.", "The magnetic order is undecided, since the lowest states are too close to rank with confidence. DFT often gives a metal weak moments that the real one lacks, so this one's may not be real."]}, "run_times": {"this_calculation": ["The learned potential PET-OMat, first guess at the structure, which DFT may not use (16 atoms): 7 s on 4 vCPUs (AMD EPYC).", "The learned potential PET-OMat, screening and relaxations of candidate slabs, 3 runs (at most 96 atoms): from 63 s (1 face) to 3.2 min (15 faces) on 16 vCPUs, summing to 5.4 min.", "r²SCAN relaxation in a fixed cell, with its SCF unconverged, 6 runs (spin-polarised, cell with vacuum): from 32 min (32 atoms, 64 k-points, 3 steps) to 4.3 h (96 atoms, 16 k-points) on 16 vCPUs, summing to 15 h.", "r²SCAN relaxation in a fixed cell, 2 runs (spin-polarised, cell with vacuum): 2.1 h (32 atoms, 64 k-points, 5 steps) and 4.2 h (48 atoms, 32 k-points, 8 steps) on 32 vCPUs (Intel Xeon).", "r²SCAN single point, 8 runs (spin-polarised): from 62 s (16 atoms, 1,008 k-points) to 25 min (64 atoms, 81 k-points, cell with vacuum) on 16 vCPUs, summing to 64 min.", "r²SCAN relaxation in a fixed cell, 2 runs (spin-polarised, cell with vacuum): 4.1 min (48 atoms, 32 k-points, 9 steps) and 12 min (64 atoms, 36 k-points, 5 steps) on 16 vCPUs (AMD EPYC).", "r²SCAN relaxation in a fixed cell, out of memory, 2 runs (96 atoms, 16 k-points, spin-polarised, cell with vacuum): 5 to 10 s each on 32 vCPUs (Intel Xeon).", "Together these used 463 vCPU-hours."]}}